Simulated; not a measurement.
{"title": "First ligand exchange, on hydroxylated anatase TiO₂(001), with 4.7 terminal OH per nm²: TiBr₄ binds at O–H and loses Br as HBr", "sort": "first ligand exchange", "process": "Steps of this sort occur in a precursor's half-cycle of atomic layer deposition. These molecules and this surface are one of many combinations that were calculated for comparison, and need not be a working process.", "equation": "O–H* + TiBr₄ → O–TiBr₃* + HBr", "notation": "A star marks what is bound to the surface.", "surface": "hydroxylated anatase TiO₂(001), with 4.7 terminal OH per nm²", "molecules": ["TiBr₄, titanium tetrabromide", "HBr, hydrogen bromide"], "series": [{"series": "on several surfaces: TiBr₄ binds at X–H and loses Br as HBr", "what_changes": "the surface", "here": "hydroxylated anatase TiO₂(001), with 4.7 terminal OH per nm²"}, {"series": "on hydroxylated anatase TiO₂(001), with 4.7 terminal OH per nm²: TiL₄ binds at O–H and loses L as HL", "what_changes": "the ligand L", "here": "Br"}, {"series": "on hydroxylated anatase TiO₂(001), with 4.7 terminal OH per nm²: TiBr₄ loses one Br after another, the first as it arrives from the gas", "what_changes": "the number of ligands already lost", "here": 0}], "method": {"slab": "The slab was cut from the bulk crystal, with 4 trilayers, of which the lowest 2 are held. Split water has opened every third row of its Ti–O–Ti bridges, at places that were sought with the learned potential PET-MAD and ranked in r²SCAN+rVV10. Its back has the same ending, which is held too. The cell has r²SCAN+rVV10's own lattice constants. The spacing of the opened rows is this cell's, and the slab leaves out the real clean face's reconstruction. One OH in six gives no hydrogen bond. For this record DFT relaxed all but the 63 held atoms of the slab's 126 (Ti₃₆H₁₂O₇₈), in a periodic cell of 11.33 by 11.33 Å at 90° (1.28 nm²) that is 27.5 Å high.", "dft": "Plane-wave PAW DFT in our DFT code, with a cutoff of 540 eV (around which the plane waves fade out), a 2×2 mesh of k-points shifted from Γ by 0.5 and 0.5 of a step, Gaussian smearing of 0.01 eV and a dipole correction. Each gas is one molecule in a box, at the same cutoff. Structures were converged on r²SCAN+rVV10's own forces, to 0.03 eV/Å unless a doubt says otherwise, by our optimiser, in which a learned potential only chooses the next point. Each energy is then a single point with a search for lower electronic states, magnetic ones included. The values in HSE06-D3(BJ), rev-vdW-DF2, RPBE and ωB97M-V are such single points on r²SCAN+rVV10's structures, and not those methods' own minima or saddles. RPBE has no dispersion term, so can put a state that dispersion binds, as it does a large adsorbed molecule, far too high.", "search": "Paths were searched with the potential PET-MAD (PET-MAD-S 1.6, learned from r²SCAN without spin), with D3(BJ) added. From 26 choices of reacting atoms it relaxed 223 poses with the bonds half made, tried to climb from 35 of them to saddles, and drove the bonds from 20 other starts, and found 19 paths, repeats included. The choices were of these sorts: at an OH bonded to one Ti, with that group's own hydrogen; at an OH bonded to one Ti, with the proton of a neighbour, an OH bonded to one Ti; at an OH bonded to one Ti, with that group's own hydrogen, from a start that also touches an OH bonded to one Ti; at an OH bonded to one Ti, with that group's own hydrogen, from a start that also touches an O atom bonded to three Ti. A second learned potential made 167 further searches for saddles and relaxed 200 poses of the adsorbed gas. 3 of the lowest paths were then tried in DFT. The record gives one that runs downhill from the gas if there is one, and otherwise the lowest, preferring those without side reactions. Each saddle has a negative curvature in DFT, and was followed down on both sides. A lower path, or another reaction altogether, may exist. Any barrier between the gas and the path's start wasn't searched for in DFT.", "zero_point_terms": "They are harmonic, from the vibrations of 14 atoms at and around the reacting bonds, with all the others held. Each is for r²SCAN+rVV10's own states, and needn't suit a method whose value is between others.", "warnings": "The optimiser's points go through the program's interface for dynamics, which can warn of a trajectory's energy whenever the search jumps to an unrelated structure. A real change of electronic state at a given structure shows against its single point, and is then listed as a doubt."}, "known_errors": ["This sort of step missed our check against measurements. Against 4 measured apparent activation energies, of silanes with silica's OH and of water with Al–CH₃, with zero-point terms added, r²SCAN+rVV10 was off by 0.27 eV on average (31% of their mean size), and too low in 2. On the same structures the error was 0.26 eV (30%) in HSE06-D3(BJ), 0.28 eV (33%) in rev-vdW-DF2, 0.48 eV (56%) in RPBE. Of 5 differences over 0.3 eV between those cases, r²SCAN+rVV10 had the right sign in 3, and was off by 0.45 eV (55%) on average. One reference was measured in supercritical CO₂, and one is our slope through two measured rates. No barrier of a metal precursor, or on a nitride, was checked. As a rough test of energies, one molecule's ligand exchanges in r²SCAN+rVV10 released this share of a whole cycle's measured heat, which includes the film's condensation: 72% for Al₂O₃.", "In 97 random steps of this kind, searched with one potential, a second search with twice the tries found a path more than 0.1 eV lower, or one with no barrier, in 16, where barriers averaged 0.9 eV. Three slower ones hadn't ended, and neither search can find a mechanism that wasn't among its routes.", "On our structures, mostly of non-metals, VASP's single points repeated 133 of r²SCAN+rVV10's barriers to 0.008 eV on average (1% of their mean size), and 159 reaction energies to 0.012 eV (1%). A finer k-mesh moved such values by under 0.01 eV on average (under 1%), and by 0.17 eV at most.", "Energies are electronic ones, extrapolated to no smearing, with no zero-point, thermal or entropy terms and no spin–orbit coupling. They hold for this slab and coverage, and the slab's size wasn't varied for this case."], "reacting_bonds": {"site_and_mechanism": "at an OH bonded to one Ti, with that group's own hydrogen, from a start that also touches an O atom bonded to three Ti (as the search began, since a pair that it drew together doesn't meet on the path)", "bonds_to_form": ["H122–Br128", "Ti127–O119"], "bonds_to_break": ["O119–H122"], "pairs_that_the_search_drew_together": ["Ti127–O96"], "bonds_free_to_break_or_stay": ["Ti127–Br128"]}, "outcome": "Two saddles were found on the path. The path's largest rise is from the adsorbed complex to the products apart.", "values": [{"quantity": "barrier"}, {"quantity": "saddle's energy from the gas"}, {"quantity": "reverse barrier, out of an earlier well"}, {"quantity": "largest rise", "definition": "Each method's own largest rise from one state to a later one, between the reactants and the products, among the states that it calculated. In r²SCAN+rVV10 it's from the adsorbed complex to the products apart.", "eV": {"r²SCAN+rVV10": 0.92, "HSE06-D3(BJ)": 1.13, "rev-vdW-DF2": 0.81, "RPBE": 1.59, "ωB97M-V": 0.98}, "agreement": "The slab's 4 methods with dispersion span 0.32 eV, or 35% of r²SCAN+rVV10's value.", "zero_point_term_to_add_eV": {"r²SCAN+rVV10": -0.15}}, {"quantity": "adsorption energy", "definition": "The energy of the adsorbed complex less that of the reactants apart. It's negative where the gas binds. The value includes a change of the surface's own, in which O117–H120 parted. Only places near the reacting sites were searched.", "eV": {"r²SCAN+rVV10": -0.95, "HSE06-D3(BJ)": -1.31, "rev-vdW-DF2": -0.65, "RPBE": 0.45, "ωB97M-V": -1.09}, "agreement": "The slab's 4 methods with dispersion agree on the sign, and span 0.66 eV, or 69% of r²SCAN+rVV10's value. RPBE, without dispersion, has the opposite sign to r²SCAN+rVV10.", "zero_point_term_to_add_eV": {"r²SCAN+rVV10": 0.03}}, {"quantity": "reaction energy", "definition": "The energy of the products apart less that of the reactants apart. It's negative where the step releases energy. The surface after was relaxed from this path's end, and may not be in its lowest form.", "eV": {"r²SCAN+rVV10": -0.03, "HSE06-D3(BJ)": -0.27, "rev-vdW-DF2": 0.11, "RPBE": 0.71, "ωB97M-V": -0.2}, "agreement": "The slab's 4 methods with dispersion disagree on the sign, and span 0.38 eV.", "zero_point_term_to_add_eV": {"r²SCAN+rVV10": -0.12}}, {"quantity": "reaction energy to the lowest product found", "definition": "The same equation's energy, to the lowest product of a separate search over sites and conformers, which a learned potential proposed and DFT relaxed. No path to that product was calculated. This case's series take this value. Its route or site, before it relaxed: at an OH bonded to one Ti, with that group's own hydrogen, from a start that also touches an OH bonded to one Ti. In it O116 is bonded to H121, Ti105 and Ti127; O123 is bonded to Ti127 and Ti106; Ti127 is bonded to O123, O116, Br128, Br130 and Br131.", "eV": {"r²SCAN+rVV10": -0.45, "HSE06-D3(BJ)": -0.73, "rev-vdW-DF2": -0.27, "RPBE": 0.42, "ωB97M-V": -0.61}, "agreement": "The slab's 4 methods with dispersion agree on the sign, and span 0.46 eV, or 102% of r²SCAN+rVV10's value. RPBE, without dispersion, has the opposite sign to r²SCAN+rVV10."}, {"quantity": "reaction energy before anything leaves", "definition": "The energy of the path's end less that of the reactants apart.", "eV": {"r²SCAN+rVV10": -0.24, "HSE06-D3(BJ)": -0.43, "rev-vdW-DF2": -0.01, "RPBE": 1.14, "ωB97M-V": -0.31}, "agreement": "The slab's 4 methods with dispersion agree on the sign, and span 0.42 eV, or 175% of r²SCAN+rVV10's value. RPBE, without dispersion, has the opposite sign to r²SCAN+rVV10.", "zero_point_term_to_add_eV": {"r²SCAN+rVV10": -0.09}}, {"quantity": "desorption energy of what leaves", "definition": "The energy of the products apart less that of the path's end. It includes the surface's relaxation afterwards, and no barrier to it was searched for.", "eV": {"r²SCAN+rVV10": 0.22, "HSE06-D3(BJ)": 0.16, "rev-vdW-DF2": 0.12, "RPBE": -0.43, "ωB97M-V": 0.11}, "agreement": "The slab's 4 methods with dispersion agree on the sign, and span 0.11 eV, or 50% of r²SCAN+rVV10's value. RPBE, without dispersion, has the opposite sign to r²SCAN+rVV10.", "zero_point_term_to_add_eV": {"r²SCAN+rVV10": -0.03}}], "notes": ["Where two minima follow each other on the path, the saddle between them wasn't located. They can differ in conformation or in bonding."], "states": {"about": "All of these are r²SCAN+rVV10's, unless a key names another method. An atom's number is its place in the cell, and a bonded neighbour is any atom within about 1.3 times the sum of the covalent radii, which at a saddle can be a mere contact. Energies count from the surface before the step, with any arriving gas far away. An imaginary wavenumber is from DFT's curvature along a direction that the optimiser's model gave, so its size is a lower limit. Stiff vibrations are the harmonic ones above 1300 cm⁻¹, of the atoms around the reacting bonds alone. A slab's gap and edges are those of the whole thin slab at its k-points, surface states and underside included, so they aren't the material's own. Those points omit Γ, so they can overstate even the slab's gap, and serve only to compare states. Where a molecule has no bound empty level, its LUMO is a state of its box. The dipole is the whole cell's, and is positive where its positive end is on top.", "in_order": [{"state": "the surface before the step", "is": "a minimum", "lengths_Å": {"O119–H122": 0.99}, "stiff_vibrations_per_cm": [2971, 3108], "bonded_neighbours_Å": {"O96": "Ti105 1.95, Ti81 1.96, Ti108 1.97", "O119": "H122 0.99, Ti108 1.75", "H122": "O119 0.99"}, "bader_charges_e": {"O96": -1.21, "O119": -1.13, "H122": 0.65}, "gap_eV": {"r²SCAN+rVV10": 3.1, "HSE06-D3(BJ)": 4.25}, "band_edges_from_the_vacuum_eV": {"r²SCAN+rVV10": {"highest_filled": -8.0, "lowest_empty": -4.9}, "HSE06-D3(BJ)": {"highest_filled": -8.79, "lowest_empty": -4.54}}, "dipole_e_Å": 0.01}, {"state": "the arriving gas", "is": "a molecule of TiBr₄", "lengths_Å": {"Ti127–Br128": 2.32}, "bonded_neighbours_Å": {"Ti127": "Br129 2.32, Br130 2.32, Br131 2.32, Br128 2.32", "Br128": "Ti127 2.32"}, "bader_charges_e": {"Ti127": 1.87, "Br128": -0.47}, "homo_lumo_gap_eV": {"r²SCAN+rVV10": 3.4, "HSE06-D3(BJ)": 4.3}}, {"state": "the adsorbed complex", "is": "a minimum off the path, the lowest that was found with the gas whole, which may lie at another site", "energy_eV": -0.95, "lengths_Å": {"Ti127–Br128": 2.51, "Ti127–O117": 1.77, "Ti127–Ti107": 3.34}, "stiff_vibrations_per_cm": [3028, 3188], "bonded_neighbours_Å": {"Ti107": "O114 1.77, O117 1.82, O95 1.95, O99 1.95, O88 2.01", "O117": "Ti127 1.77, Ti107 1.82", "Ti127": "O117 1.77, Br130 2.44, Br129 2.45, Br131 2.51, Br128 2.51", "Br128": "Ti127 2.51"}, "bader_charges_e": {"Ti107": 2.31, "O117": -1.08, "Ti127": 2.02, "Br128": -0.57, "sum over the atoms from the gas": -0.23}, "gap_eV": {"r²SCAN+rVV10": 1.21, "HSE06-D3(BJ)": 2.04}, "dipole_e_Å": -0.69, "other_bonds_since_the_reactants": "O115–H120 and O117–Ti127 formed, and O117–H120 parted"}, {"state": "the path's start", "is": "a minimum", "energy_eV": -0.71, "lengths_Å": {"H122–Br128": 3.39, "Ti127–O119": 4.15, "O119–H122": 0.99, "Ti127–O96": 4.44, "Ti127–Br128": 2.43}, "other_bonds_since_the_reactants": "O116–Ti127 formed"}, {"state": "saddle 1", "is": "a saddle", "energy_eV": -0.44, "lengths_Å": {"H122–Br128": 2.86, "Ti127–O119": 2.96, "O119–H122": 0.99, "Ti127–O96": 4.06, "Ti127–Br128": 2.5}, "angles_deg": {"O119–H122–Br128": 110, "Ti127–Br128–H122": 75, "H122–O119–Ti127": 101, "Br128–Ti127–O119": 75}, "imaginary_wavenumber_per_cm": 29, "stiff_vibrations_per_cm": [2890, 3298], "bonded_neighbours_Å": {"O96": "Ti105 1.94, Ti81 1.95, Ti108 1.97", "O119": "H122 0.99, Ti108 1.80", "H122": "O119 0.99", "Ti127": "O116 2.15, Br130 2.36, Br129 2.37, Br131 2.40, Br128 2.50", "Br128": "Ti127 2.50"}, "bader_charges_e": {"O96": -1.2, "O119": -1.17, "H122": 0.65, "Ti127": 1.98, "Br128": -0.55}, "gap_eV": {"r²SCAN+rVV10": 1.41, "HSE06-D3(BJ)": 2.21}, "dipole_e_Å": -0.59, "other_bonds_since_the_reactants": "O116–Ti127 formed"}, {"state": "intermediate 1", "is": "a minimum", "energy_eV": -0.57, "lengths_Å": {"H122–Br128": 2.7, "Ti127–O119": 2.21, "O119–H122": 1.0, "Ti127–O96": 3.83, "Ti127–Br128": 2.56}, "other_bonds_since_the_reactants": "O116–Ti127 formed"}, {"state": "intermediate 2", "is": "a minimum", "energy_eV": -0.74, "lengths_Å": {"H122–Br128": 2.36, "Ti127–O119": 1.92, "O119–H122": 0.99, "Ti127–O96": 3.69, "Ti127–Br128": 4.06}, "stiff_vibrations_per_cm": [3064, 3297], "bonded_neighbours_Å": {"O96": "Ti108 1.92, Ti81 1.94, Ti105 1.96", "O119": "H122 0.99, Ti127 1.92, Ti108 2.06", "H122": "O119 0.99", "Ti127": "O119 1.92, O116 2.15, Br131 2.34, Br129 2.38, Br130 2.39", "Br128": "Ti104 2.48"}, "bader_charges_e": {"O96": -1.19, "O119": -1.21, "H122": 0.62, "Ti127": 2.05, "Br128": -0.58}, "gap_eV": {"r²SCAN+rVV10": 2.03, "HSE06-D3(BJ)": 2.88}, "dipole_e_Å": -0.32, "other_bonds_since_the_reactants": "Ti104–Br128, Ti108–O118 and O116–Ti127 formed"}, {"state": "saddle 2", "is": "a saddle", "energy_eV": -0.12, "lengths_Å": {"H122–Br128": 1.51, "Ti127–O119": 1.8, "O119–H122": 1.63, "Ti127–O96": 3.61, "Ti127–Br128": 3.93}, "angles_deg": {"O119–H122–Br128": 175, "Ti127–Br128–H122": 28, "H122–O119–Ti127": 103, "Br128–Ti127–O119": 52}, "imaginary_wavenumber_per_cm": 112, "stiff_vibrations_per_cm": [1550, 3023], "bonded_neighbours_Å": {"O96": "Ti108 1.91, Ti81 1.94, Ti105 1.97", "O119": "Ti127 1.80, Ti108 1.93", "H122": "Br128 1.51", "Ti127": "O119 1.80, O116 2.22, Br131 2.38, Br129 2.39, Br130 2.44", "Br128": "H122 1.51, Ti104 2.71"}, "bader_charges_e": {"O96": -1.18, "O119": -1.1, "H122": 0.34, "Ti127": 2.06, "Br128": -0.29}, "gap_eV": {"r²SCAN+rVV10": 1.76, "HSE06-D3(BJ)": 2.6}, "dipole_e_Å": -0.39, "other_bonds_since_the_reactants": "Ti104–Br128, Ti108–O118 and O116–Ti127 formed"}, {"state": "the path's end", "is": "a minimum", "energy_eV": -0.24, "lengths_Å": {"H122–Br128": 1.47, "Ti127–O119": 1.77, "O119–H122": 3.26, "Ti127–O96": 3.59, "Ti127–Br128": 4.3}, "stiff_vibrations_per_cm": [2077, 3026], "bonded_neighbours_Å": {"O96": "Ti81 1.93, Ti105 1.94, Ti108 1.95", "O119": "Ti127 1.77, Ti108 1.88", "H122": "Br128 1.47", "Ti127": "O119 1.77, O116 2.14, Br131 2.34, Br129 2.47, Br130 2.48", "Br128": "H122 1.47, Ti104 3.15"}, "bader_charges_e": {"O96": -1.18, "O119": -1.08, "H122": 0.21, "Ti127": 2.08, "Br128": -0.23}, "gap_eV": {"r²SCAN+rVV10": 1.76, "HSE06-D3(BJ)": 2.61}, "dipole_e_Å": -0.36, "other_bonds_since_the_reactants": "Ti104–Br128 and O116–Ti127 formed"}, {"state": "the surface after the step", "is": "a minimum", "lengths_Å": {"Ti127–O119": 1.76, "Ti127–O96": 3.54}, "stiff_vibrations_per_cm": [2985], "bonded_neighbours_Å": {"O96": "Ti81 1.93, Ti105 1.95, Ti108 1.95", "O119": "Ti127 1.76, Ti108 1.82", "Ti127": "O119 1.76, O116 2.25, Br131 2.37, Br129 2.40, Br130 2.46"}, "bader_charges_e": {"O96": -1.19, "O119": -1.05, "Ti127": 2.06}, "gap_eV": {"r²SCAN+rVV10": 1.87, "HSE06-D3(BJ)": 2.69}, "band_edges_from_the_vacuum_eV": {"r²SCAN+rVV10": {"highest_filled": -7.3, "lowest_empty": -5.43}, "HSE06-D3(BJ)": {"highest_filled": -7.78, "lowest_empty": -5.09}}, "dipole_e_Å": -0.37, "other_bonds_since_the_reactants": "O116–Ti127 formed"}, {"state": "the leaving gas", "is": "a molecule of HBr", "lengths_Å": {"H122–Br128": 1.42}, "stiff_vibrations_per_cm": [2638], "bonded_neighbours_Å": {"H122": "Br128 1.42", "Br128": "H122 1.42"}, "bader_charges_e": {"H122": 0.13, "Br128": -0.13}, "homo_lumo_gap_eV": {"r²SCAN+rVV10": 6.8, "HSE06-D3(BJ)": 7.31}}]}, "structures": {"about": "Positions in Å of the reacting groups and the atoms that hold them, with the vacuum along +z. The slab is periodic in its plane, so two bonded atoms may be printed a cell apart. The minima and saddles are r²SCAN+rVV10's.", "the path's start": "Ti81 9.43 5.60 13.12; O96 9.46 5.83 15.08; Ti104 7.55 1.37 15.48; Ti105 11.33 6.08 15.53; Ti108 7.55 6.04 15.55; O116 11.28 5.21 17.21; O119 7.59 5.02 16.97; H122 7.56 4.03 17.06; Ti127 10.96 5.79 19.25; Br128 9.93 3.60 19.46; Br129 10.91 6.08 21.60; Br130 13.26 6.55 19.14; Br131 9.47 7.49 18.70", "saddle 1": "Ti81 9.41 5.61 13.12; O96 9.43 5.88 15.05; Ti104 7.55 1.40 15.45; Ti105 11.31 6.04 15.51; Ti108 7.55 6.04 15.59; O116 11.03 5.17 17.17; O119 7.81 5.17 17.14; H122 7.70 4.19 17.18; Ti127 10.05 5.54 19.04; Br128 9.54 3.09 19.08; Br129 8.59 5.75 20.90; Br130 12.15 5.59 20.11; Br131 9.70 7.82 18.42", "saddle 2": "Ti81 9.40 5.60 13.10; O96 9.46 5.71 15.04; Ti104 7.55 1.60 15.41; Ti105 11.34 6.05 15.49; Ti108 7.63 5.80 15.60; O116 11.00 5.31 17.18; O119 8.20 5.25 17.36; H122 7.83 3.70 17.71; Ti127 9.38 5.70 18.64; Br128 7.61 2.24 18.04; Br129 7.72 5.86 20.36; Br130 10.56 3.93 19.83; Br131 10.03 7.98 18.71", "the path's end": "Ti81 9.41 5.59 13.11; O96 9.45 5.84 15.02; Ti104 7.53 1.61 15.37; Ti105 11.31 6.06 15.51; Ti108 7.59 5.98 15.59; O116 10.92 5.17 17.14; O119 8.16 5.42 17.29; H122 7.43 2.87 19.20; Ti127 9.37 5.41 18.58; Br128 7.42 1.57 18.52; Br129 7.56 4.95 20.20; Br130 10.65 3.61 19.71; Br131 9.92 7.62 19.12"}, "notes_on_the_results": {"doubts": ["By the adsorbed complex, O117–H120 parted too. The equation doesn't show that, and the energies include it."]}, "run_times": ["search for the step's paths with the learned potential PET-MAD and D3(BJ) (131 atoms): 8,785 s on 16 vCPUs (AMD EPYC).", "first guesses at the step's saddles with the learned potential PET-MAD and D3(BJ) (131 atoms): 600 s on 16 vCPUs (AMD EPYC).", "searches for saddles and their ends with a learned potential, and not DFT, 3 runs (131 atoms): 30 to 475 s each on one shared H100.", "turning groups about their bonds, with no energies: 3 s on 4 vCPUs (AMD EPYC).", "relaxations with a learned potential, and not DFT, 2 runs (129 to 131 atoms): 26 to 38 s each on one shared H100.", "checks of the proposed structures with the learned potential PET-MAD and D3(BJ), 2 runs (131 atoms): 72 to 427 s each on 8 vCPUs (AMD EPYC, Intel Xeon).", "r²SCAN+rVV10 relaxation in our DFT code, with the learned potential PET-MAD choosing the steps, 11 runs (126 to 131 atoms): 74 to 537 s each on 16 vCPUs (AMD EPYC, Intel Xeon).", "r²SCAN+rVV10 single point in our DFT code, with a search for lower electronic states, 17 runs (126 to 131 atoms): 214 to 1,083 s each on 16 vCPUs (AMD EPYC, AMD EPYC 9755, Intel Xeon, Intel Xeon 6975P-C).", "r²SCAN+rVV10 relaxation of a molecule in our DFT code, with the learned potential PET-MAD choosing the steps, 2 runs (2 to 5 atoms): 12 to 20 s each on 8 vCPUs (AMD EPYC, Intel Xeon).", "r²SCAN+rVV10 single point of a molecule in our DFT code, with a search for lower electronic states, 2 runs (2 to 5 atoms): 12 to 29 s each on 8 vCPUs (AMD EPYC).", "r²SCAN+rVV10 search for saddles and their ends in our DFT code, with the learned potential PET-MAD choosing the steps (131 atoms): 7,871 s on 16 vCPUs (Intel Xeon).", "search for the lowest product with the learned potential PET-MAD and D3(BJ) (131 atoms): 718 s on 16 vCPUs (AMD EPYC).", "relaxations with the learned potential PET-MAD and D3(BJ) (129 atoms): 148 s on 16 vCPUs (AMD EPYC).", "rev-vdW-DF2 single point in our DFT code, with a search for lower electronic states, 3 runs (126 to 131 atoms): 97 to 476 s each on 16 vCPUs (AMD EPYC, Intel Xeon).", "RPBE single point in our DFT code, with a search for lower electronic states, 3 runs (126 to 131 atoms): 88 to 232 s each on 16 vCPUs (AMD EPYC, Intel Xeon).", "HSE06-D3(BJ) single point in our DFT code, with a search for lower electronic states, 2 runs (129 to 131 atoms): 37 to 43 s each on one H100.", "ωB97M-V single point in our DFT code, with a search for lower electronic states, 2 runs (129 to 131 atoms): 98 to 100 s each on one H100.", "rev-vdW-DF2 single point of a molecule in our DFT code, with a search for lower electronic states, 2 runs (2 to 5 atoms): 11 to 16 s each on 8 vCPUs (AMD EPYC).", "RPBE single point of a molecule in our DFT code, with a search for lower electronic states, 2 runs (2 to 5 atoms): 6 to 12 s each on 8 vCPUs (AMD EPYC).", "HSE06-D3(BJ) single point of a molecule in our DFT code, with a search for lower electronic states (5 atoms): 11 s on one H100.", "ωB97M-V single point of a molecule in our DFT code, with a search for lower electronic states (5 atoms): 12 s on one H100.", "HSE06-D3(BJ) single point of a molecule in our DFT code, with a search for lower electronic states (2 atoms): 12 s on 8 vCPUs (AMD EPYC).", "ωB97M-V single point of a molecule in our DFT code, with a search for lower electronic states (2 atoms): 31 s on 8 vCPUs (AMD EPYC).", "HSE06-D3(BJ) single point in our DFT code, with a search for lower electronic states (126 atoms): 38 s on one H200.", "ωB97M-V single point in our DFT code, with a search for lower electronic states (126 atoms): 80 s on one H200.", "rev-vdW-DF2 single points on 5 structures in our DFT code, with a search for lower electronic states (131 atoms): 2,978 s on 16 vCPUs (Intel Xeon).", "RPBE single points on 5 structures in our DFT code, with a search for lower electronic states (131 atoms): 658 s on 16 vCPUs (AMD EPYC).", "HSE06-D3(BJ) single points on 5 structures in our DFT code, with a search for lower electronic states (131 atoms): 193 s on one H100.", "ωB97M-V single points on 5 structures in our DFT code, with a search for lower electronic states (131 atoms): 475 s on one H100.", "r²SCAN+rVV10 force constants by finite differences in our DFT code, 7 runs (126 to 131 atoms): 1,084 to 1,971 s each on 16 vCPUs (AMD EPYC, Intel Xeon).", "r²SCAN+rVV10 force constants by finite differences in our DFT code, 2 runs (2 to 5 atoms): 29 to 78 s each on 8 vCPUs (AMD EPYC)."]}